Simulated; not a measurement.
{"formula": "HfP2Se6", "space_group": "R3", "property": "spin–orbit splittings at the band edges", "method": {"name": "r²SCAN with spin–orbit coupling", "program": "dft", "known_error": "In our tests on 11 semiconductors with no atom heavier than tellurium, r²SCAN's split-off energies were typically 5% under the measured ones (in Carrier and Wei, arXiv:cond-mat/0403409), while its gaps are usually too narrow, and its spin splittings have had only one test against measurement (Sakano et al., arXiv:1205.3005)."}, "notes": ["The bands, and so the gap, were made self-consistent with spin–orbit coupling, with no atom moved.", "Coordinates of k are in the reciprocal axes of the conventional cell.", "The remaining notes are on the crystal's structure and ground state.", "The gap in r²SCAN+rVV10 is typically 20 to 30% too narrow, by our tests."], "values": {"r²SCAN_gap_without_the_coupling_eV": 1.91, "r²SCAN_gap_with_the_coupling_eV": 1.85, "valence_top_at": "near k = (0.69, −0.39, 0.13)", "conduction_bottom_at": "near k = (0.53, −0.28, 0.01)", "valence_spin_splitting_meV": 56, "conduction_spin_splitting_meV": 74}, "structure": {"cell": {"a": 6.446, "c": 20.14}, "sites": [["Hf", "3a", 0, 0, 0], ["P", "3a", 0, 0, 0.2774], ["P", "3a", 0, 0, 0.3871], ["Se", "9b", 0.0059, 0.3609, 0.7517], ["Se", "9b", 0.0091, 0.6427, 0.5801]], "relaxed_in": "r²SCAN+rVV10", "starting_structure": "a calculated one from the Open Quantum Materials Database"}, "ground_state": {"method": "r²SCAN+rVV10", "program": "dft", "energy_above_hull_meV_per_atom": 0, "magnetic_order": "none"}, "notes_on_the_results": {"notes": ["Without the coupling, neither edge is a threefold level that lies clear of the other bands, so no split-off energy is given.", "Spins at the valence edge: the band's two branches lie 56 meV apart. The edge is a valley away from the k-points at which time reversal makes them meet, so it has no linear coefficient. Of such points the band comes nearest to the edge at the zone-boundary point k = (0, 0.5, 1), 112 meV lower, near which its branches part by 2αk, with α of 0.22 eV Å roughly along [3 1 0], 0.07 roughly along [1 3 0], and next to nothing at right angles to both.", "Spins at the conduction edge: the band's two branches lie 74 meV apart. The edge is a valley away from the k-points at which time reversal makes them meet, so it has no linear coefficient. Of such points the band comes nearest to the edge at the zone-boundary point k = (0.5, 0, 0.5), 155 meV higher, near which its branches part by 2αk, with α of 0.42 eV Å roughly along [0 1 0], 0.28 along [3 1 1], and next to nothing at right angles to both."]}, "run_times": {"this_property": ["r²SCAN single point, 2 runs (9 atoms): 9 s (50 k-points) and 30 s (196 k-points) on 4 vCPUs (AMD EPYC).", "r²SCAN single point with band energies, 3 runs (9 atoms, 50 k-points): from 16 s (bands at 15 k-points) to 41 s (bands at 65 k-points) on 4 vCPUs (AMD EPYC), summing to 84 s.", "r²SCAN+SOC single point with band energies (9 atoms, 50 k-points, with a search for the band edges over many further k-points): 30 s on 16 vCPUs (AMD EPYC).", "Together these used 16 vCPU-minutes."]}}